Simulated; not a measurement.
{"formula": "Y2Al3Si2", "space_group": "C2/m", "property": "Raman spectrum", "method": {"name": "harmonic modes at Γ, from force constants by perturbation theory in r²SCAN", "program": "The DFT code, with our own scripts for the modes and their symmetries", "known_error": "In our tests on 8 metals, half of 23 measured Raman lines were met within 2.1%, but three were 13 to 15% off."}, "notes": ["Only a few kinds of bond are examined in naming a mode's motion, so it may also stretch others.", "The lines' areas aren't calculated.", "The k-points can move a metal's low modes far: in our tests a denser mesh raised one by half in one metal, and made a large imaginary one real in another."], "caution": "Some of these results are doubtful; see the notes after them.", "values": {"lines_allowed_by_symmetry": 9, "strongest_line_cm-1": null, "strongest_line_percent_of_area": null, "strongest_line_efficiency_1e-9_per_cm_per_sr": null, "total_efficiency_1e-9_per_cm_per_sr": null, "lines": [{"frequency_cm-1": 146, "symmetry": "Ag", "kinetic_energy_and_motion": "Y 87%"}, {"frequency_cm-1": 169, "symmetry": "Bg", "kinetic_energy_and_motion": "Y 98%"}, {"frequency_cm-1": 171, "symmetry": "Ag", "kinetic_energy_and_motion": "Y 80%, Al 18%"}, {"frequency_cm-1": 196, "symmetry": "Ag", "kinetic_energy_and_motion": "Al 79%, Y 17%"}, {"frequency_cm-1": 229, "symmetry": "Bg", "kinetic_energy_and_motion": "Si 55%, Al 43%"}, {"frequency_cm-1": 264, "symmetry": "Ag", "kinetic_energy_and_motion": "Al 75%, Si 21%"}, {"frequency_cm-1": 293, "symmetry": "Ag", "kinetic_energy_and_motion": "Si 70%, Al 20%"}, {"frequency_cm-1": 341, "symmetry": "Bg", "kinetic_energy_and_motion": "Al 55%, Si 44%"}, {"frequency_cm-1": 399, "symmetry": "Ag", "kinetic_energy_and_motion": "Si 95%; stretches Si–Si"}], "optical_modes_by_where_symmetry_allows_them": {"Raman": "6Ag + 3Bg", "infrared": "3Au + 6Bu"}}, "structure": {"cell": {"a": 10.169, "b": 4.04, "c": 6.61, "beta": 101.09}, "sites": [["Y", "4i", 0.3797, 0, 0.6778], ["Al", "2a", 0, 0, 0], ["Al", "4i", 0.3066, 0, 0.1317], ["Si", "4i", 0.092, 0, 0.6414]], "relaxed_in": "r²SCAN", "starting_structure": "a measured one from the Crystallography Open Database"}, "ground_state": {"method": "r²SCAN", "program": "dft", "energy_above_hull_meV_per_atom": 0, "magnetic_order": "none"}, "notes_on_the_results": {"notes": ["In r²SCAN the crystal has no gap, so any laser would be in resonance.", "A separate calculation of its harmonic spectrum, by frozen waves, found no imaginary mode at its own wavevectors."]}, "run_times": {"this_property": ["r²SCAN DFPT Γ-point phonons with their ground state (7 atoms, 750 k-points): 4.5 min on 16 vCPUs (AMD EPYC)."]}}